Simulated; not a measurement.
{"material": "amorphous SiO₂/largely crystalline HfO₂ with an oxide layer of 75% Al and 25% Ca", "family": "dipole layers between amorphous silica and largely crystalline hafnia", "design": {"dopant": "Ca", "codopant": "Al", "share": 75}, "added_cations_1e14_per_cm2": {"Al": 5.44, "Ca": 1.81}, "method": "Learned potentials made this structure. NEP89 quenched the two films, and PET-MAD relaxed them, and then, with every mass set to 25 u, melted the middle of the stack at 5000 K, held it at 3200 K for 4.5 ps, cooled it to 1400 K in 9 ps and then to 100 K, and relaxed it. r²SCAN at 500 eV (PAW, Γ point, dipole correction) then relaxed it for up to 12 steps, towards 0.12 eV/Å. Atoms tagged 0 stayed where the potentials put them, and those tagged 2 moved as one body. The undoped stacks' and crystalline oxides' values were calculated beforehand in the DFT code, with the same PAW files. A threshold shift is the vacuum step of a blank, which is the same stack with a layer of HfO₂, less this stack's.", "check_against_measurements": "This method missed its check: for six elements, differences between mean shifts were 0.32 V off, where 0.25 was allowed and predicting no change gives 0.44. That supports a large change's direction, and not its size. The other quantities are unchecked. Measured with Al alone, in other stacks: +40 mV for each 10¹⁴/cm² (Suarez-Segovia et al., IEEE Electron Device Letters), and +0.12 V for 0.56 nm of its oxide (Zheng et al., IEEE Transactions on Electron Devices, 2022). No measured shift was compared for Ca.", "limits": "There is no silicon channel, gate metal or fixed charge, and the layer was put at the interface by hand. The potentials have no explicit long-range electrostatics. PET-MAD's energies favour large dipoles more than r²SCAN's do, so it probably exaggerates differences between layers. The slab's free faces can set its gap. The melt's height is fixed by an assumed volume for each oxide, which the added thickness mostly repeats.", "note": "This is one small glass. Its step scatters from glass to glass by 0.6 to 1.2 V, depending on the layer, so only the mean of many is a prediction. A state's shares are as the DFT code divides it among the atoms, and another division would give other shares.", "zero_of_the_shifts": "The blank only adds HfO₂ to HfO₂, which should shift nothing, yet its vacuum step lies 0.26 ± 0.05 V from that of the stack with no layer, for an unknown cause. So the zero of these shifts is unsure by about that much, and those from the blank were mostly more negative than the measured ones. This layer's mean shift is negative from the blank and positive from the stack with no layer, so the calculation doesn't show which way it moves a threshold.", "threshold_shift_of_all_cells_V": {"mean": -0.211, "standard_error": 0.076, "cells": 126, "mean_from_the_stack_with_no_layer": 0.06}, "r2SCAN": {"vacuum_step_hafnia_less_silica_eV": -1.202, "slab_gap_eV": 3.873, "highest_filled_state_shares": {"O": 0.95, "Si": 0.0, "Hf": 0.04, "Al": 0.0, "Ca": 0.0}, "lowest_empty_state_shares": {"O": 0.45, "Si": 0.0, "Hf": 0.55, "Al": 0.0, "Ca": 0.0}, "threshold_shift_V": -0.221, "largest_force_left_eV_per_angstrom": 0.104, "dopants": {"Al": {"effective_coordination_number": 4.25, "oxygen_bond_angstrom": 1.799, "share_of_its_oxygens_on_Si": 0.32, "share_of_its_oxygens_on_Hf": 0.68}, "Ca": {"effective_coordination_number": 5.26, "oxygen_bond_angstrom": 2.341, "share_of_its_oxygens_on_Si": 0.64, "share_of_its_oxygens_on_Hf": 0.73}}, "Si_O_Si_bridges": 40, "oxygens_on_one_Si": 17, "O_O_bonds": 0}, "structure_from_the_learned_potentials": {"cell_angstrom": [10.5, 10.5, 29.0], "elements": "O O Si O O O O O O Si Si O Si Si Si O O O Si O O O Si O O O Si Si O O Si O O O Si O Si O O Si O O O O O Si O Si O Si Si O O Si Si Si O O O O O Si O O O O Si Si O O O O Hf Hf O Hf O O Hf O Hf O O Hf Hf O Hf O Hf O O O O O O Hf O O O O O Hf O Hf O O Hf Hf O O Hf O O O O O O O O O Hf O O O O Hf O O Hf Hf Hf O O Hf O Hf Hf O O O O O Hf O Al O Ca O O Al O Al O Al O O O O Al O O Al Ca", "tags": "1000010001111101010001000001111010010001110111011001110010010001001010101112121211112221212222111111221111212121222121221211221211112222222211221111111111111111111", "positions_angstrom": [[7.714, 6.753, 11.547], [2.27, 1.735, 8.62], [4.449, 5.534, 6.422], [8.019, 7.15, 5.43], [8.524, 3.012, 6.654], [1.093, 4.652, 10.575], [5.318, 6.712, 5.682], [0.569, 9.319, 8.87], [6.514, 10.289, 7.92], [1.763, 1.772, 10.224], [0.549, 7.927, 13.586], [5.614, 8.838, 9.822], [1.08, 0.238, 12.726], [3.882, 9.574, 16.802], [6.81, 8.898, 8.738], [7.294, 3.262, 13.206], [5.598, 1.404, 6.057], [8.312, 9.046, 9.364], [6.651, 0.181, 6.322], [6.735, 7.722, 7.628], [9.37, 0.597, 8.074], [4.932, 2.195, 12.471], [8.494, 4.187, 7.767], [1.124, 5.967, 8.546], [9.398, 8.479, 7.121], [2.342, 7.92, 7.399], [1.857, 1.486, 7.032], [10.22, 3.825, 10.301], [2.95, 2.677, 10.852], [3.322, 4.033, 17.577], [5.941, 2.667, 13.687], [7.057, 4.287, 8.467], [2.741, 2.843, 15.323], [2.818, 5.676, 6.328], [5.484, 4.293, 8.812], [0.262, 2.323, 10.546], [4.62, 2.615, 6.555], [8.17, 0.663, 5.885], [8.886, 5.684, 7.351], [4.31, 9.795, 10.162], [0.252, 9.334, 12.756], [10.259, 6.882, 10.523], [1.88, 10.378, 6.8], [3.836, 9.123, 11.573], [0.29, 1.466, 13.508], [1.195, 6.199, 10.115], [4.791, 5.529, 8.018], [3.925, 3.752, 15.978], [4.795, 0.856, 10.374], [1.972, 9.331, 8.034], [1.638, 6.504, 7.079], [9.24, 4.599, 11.391], [2.317, 0.19, 13.806], [9.246, 6.277, 11.651], [9.27, 1.555, 6.75], [6.573, 7.714, 6.008], [2.537, 6.914, 10.542], [0.367, 1.914, 6.473], [4.869, 4.063, 5.823], [5.266, 3.799, 10.373], [4.868, 2.918, 8.156], [9.285, 6.987, 6.468], [3.149, 9.836, 9.026], [5.043, 3.847, 14.492], [9.59, 3.572, 8.795], [6.321, 9.27, 5.535], [4.534, 2.407, 10.907], [9.541, 9.507, 8.377], [1.666, 0.453, 11.201], [3.066, 2.214, 6.235], [9.951, 6.758, 13.062], [0.346, 6.641, 6.077], [4.776, 4.427, 19.447], [10.148, 4.683, 17.081], [9.934, 0.294, 19.964], [3.082, 0.682, 22.033], [6.71, 7.012, 16.39], [8.332, 9.774, 21.554], [8.054, 4.019, 19.485], [6.581, 7.369, 23.567], [6.63, 1.382, 16.606], [1.43, 1.477, 18.292], [8.538, 5.544, 18.25], [6.647, 8.691, 15.125], [10.082, 5.93, 22.044], [3.078, 4.555, 23.518], [8.335, 3.265, 23.14], [3.749, 2.761, 19.748], [4.833, 8.516, 23.138], [6.184, 8.577, 19.346], [1.333, 7.046, 21.752], [4.83, 1.8, 21.747], [4.832, 7.048, 21.749], [3.08, 9.806, 23.501], [6.288, 8.813, 13.176], [8.09, 9.952, 19.392], [9.129, 5.125, 15.439], [4.903, 0.012, 17.8], [8.088, 2.531, 16.109], [8.444, 8.43, 18.097], [10.08, 7.368, 23.567], [3.082, 5.929, 22.044], [3.274, 0.102, 19.733], [1.436, 1.355, 15.333], [2.763, 0.205, 16.496], [6.448, 0.507, 19.987], [6.581, 5.932, 22.041], [3.384, 1.812, 18.157], [10.086, 2.115, 23.561], [7.526, 10.155, 15.979], [8.332, 8.519, 23.139], [8.203, 0.89, 18.043], [8.337, 4.524, 21.561], [1.336, 1.799, 21.742], [1.327, 9.771, 21.554], [6.643, 5.606, 19.999], [6.584, 9.811, 23.51], [0.559, 9.005, 18.011], [4.837, 9.772, 21.555], [10.087, 4.558, 23.518], [1.222, 10.268, 19.277], [3.082, 2.112, 23.567], [5.12, 5.91, 18.033], [4.884, 2.523, 16.707], [4.828, 4.522, 21.562], [4.831, 3.265, 23.142], [9.569, 3.186, 18.446], [6.582, 4.558, 23.512], [9.733, 9.045, 16.47], [3.064, 6.24, 17.761], [6.854, 6.948, 18.389], [0.524, 8.261, 15.172], [8.33, 7.048, 21.75], [10.084, 0.68, 22.034], [6.582, 2.118, 23.563], [1.332, 8.515, 23.138], [6.582, 0.683, 22.035], [3.084, 7.366, 23.57], [10.081, 9.809, 23.509], [8.333, 1.799, 21.747], [0.171, 2.941, 16.116], [3.197, 5.826, 19.756], [1.335, 3.264, 23.14], [1.332, 4.52, 21.559], [4.901, 5.621, 14.222], [1.137, 5.857, 17.392], [9.226, 3.144, 14.115], [4.692, 9.191, 15.46], [6.596, 6.224, 14.068], [3.224, 7.495, 12.003], [3.825, 5.467, 15.649], [7.944, 6.318, 15.233], [8.554, 7.948, 15.061], [5.029, 9.937, 19.662], [4.628, 6.548, 12.665], [6.436, 3.232, 18.894], [5.949, 1.328, 14.613], [10.235, 0.469, 16.222], [9.47, 1.873, 17.134], [2.039, 7.441, 13.234], [3.405, 8.246, 17.579], [6.369, 7.184, 12.533], [4.497, 10.427, 13.391]]}, "structure_after_r2SCAN": {"cell_angstrom": [10.5, 10.5, 29.0], "elements": "O O Si O O O O O O Si Si O Si Si Si O O O Si O O O Si O O O Si Si O O Si O O O Si O Si O O Si O O O O O Si O Si O Si Si O O Si Si Si O O O O O Si O O O O Si Si O O O O Hf Hf O Hf O O Hf O Hf O O Hf Hf O Hf O Hf O O O O O O Hf O O O O O Hf O Hf O O Hf Hf O O Hf O O O O O O O O O Hf O O O O Hf O O Hf Hf Hf O O Hf O Hf Hf O O O O O Hf O Al O Ca O O Al O Al O Al O O O O Al O O Al Ca", "tags": "1000010001111101010001000001111010010001110111011001110010010001001010101112121211112221212222111111221111212121222121221211221211112222222211221111111111111111111", "positions_angstrom": [[7.865, 6.832, 11.468], [2.27, 1.735, 8.62], [4.449, 5.534, 6.422], [8.019, 7.15, 5.43], [8.524, 3.012, 6.654], [1.182, 4.623, 10.531], [5.318, 6.712, 5.682], [0.569, 9.319, 8.87], [6.514, 10.289, 7.92], [1.788, 1.772, 10.224], [0.686, 7.898, 13.57], [5.612, 8.83, 9.811], [1.193, 0.219, 12.696], [4.073, 9.619, 16.73], [6.81, 8.898, 8.738], [7.456, 3.236, 13.081], [5.598, 1.404, 6.057], [8.312, 9.048, 9.361], [6.651, 0.181, 6.322], [6.735, 7.722, 7.628], [9.37, 0.597, 8.074], [5.049, 2.189, 12.436], [8.494, 4.187, 7.767], [1.124, 5.967, 8.546], [9.398, 8.479, 7.121], [2.342, 7.92, 7.399], [1.857, 1.486, 7.032], [10.276, 3.837, 10.276], [2.981, 2.652, 10.88], [3.5, 4.073, 17.489], [6.106, 2.676, 13.609], [7.057, 4.287, 8.467], [2.934, 2.884, 15.223], [2.818, 5.676, 6.328], [5.484, 4.293, 8.812], [0.294, 2.332, 10.541], [4.62, 2.615, 6.555], [8.17, 0.663, 5.885], [8.886, 5.684, 7.351], [4.315, 9.799, 10.152], [0.378, 9.311, 12.763], [10.433, 6.919, 10.558], [1.88, 10.378, 6.8], [3.865, 9.135, 11.566], [0.432, 1.47, 13.458], [1.319, 6.178, 10.109], [4.791, 5.529, 8.018], [4.111, 3.798, 15.892], [4.818, 0.855, 10.343], [1.972, 9.331, 8.034], [1.638, 6.504, 7.079], [9.342, 4.648, 11.372], [2.464, 0.188, 13.731], [9.376, 6.317, 11.636], [9.27, 1.555, 6.75], [6.573, 7.714, 6.008], [2.7, 6.842, 10.492], [0.367, 1.914, 6.473], [4.869, 4.063, 5.823], [5.263, 3.81, 10.365], [4.868, 2.918, 8.156], [9.285, 6.987, 6.468], [3.149, 9.836, 9.026], [5.245, 3.885, 14.399], [9.59, 3.572, 8.795], [6.321, 9.27, 5.535], [4.568, 2.4, 10.9], [9.541, 9.507, 8.377], [1.696, 0.428, 11.148], [3.066, 2.214, 6.235], [10.055, 6.749, 13.07], [0.346, 6.641, 6.077], [4.988, 4.449, 19.354], [10.339, 4.722, 16.985], [10.135, 0.285, 19.877], [3.283, 0.653, 21.942], [6.904, 7.064, 16.301], [8.532, 9.745, 21.463], [8.26, 4.036, 19.38], [6.781, 7.34, 23.476], [6.828, 1.45, 16.556], [1.625, 1.496, 18.213], [8.742, 5.57, 18.153], [6.849, 8.767, 15.046], [10.282, 5.901, 21.953], [3.278, 4.527, 23.427], [8.536, 3.236, 23.05], [3.987, 2.77, 19.65], [5.034, 8.488, 23.047], [6.37, 8.596, 19.221], [1.534, 7.017, 21.661], [5.031, 1.772, 21.656], [5.033, 7.019, 21.658], [3.28, 9.777, 23.41], [6.448, 8.87, 13.101], [8.292, 9.978, 19.302], [9.296, 5.163, 15.361], [5.094, 0.067, 17.715], [8.292, 2.567, 16.032], [8.659, 8.443, 18.027], [10.281, 7.339, 23.476], [3.282, 5.9, 21.953], [3.478, 0.11, 19.656], [1.62, 1.4, 15.251], [2.962, 0.251, 16.403], [6.643, 0.508, 19.894], [6.782, 5.903, 21.95], [3.573, 1.861, 18.058], [10.286, 2.086, 23.47], [7.704, 10.211, 15.934], [8.532, 8.491, 23.048], [8.43, 0.924, 17.968], [8.537, 4.495, 21.47], [1.536, 1.771, 21.651], [1.528, 9.742, 21.463], [6.845, 5.606, 19.901], [6.785, 9.783, 23.419], [0.776, 9.026, 17.938], [5.038, 9.744, 21.464], [10.287, 4.529, 23.428], [1.428, 10.286, 19.199], [3.282, 2.083, 23.476], [5.321, 5.927, 17.93], [5.082, 2.592, 16.62], [5.028, 4.493, 21.471], [5.032, 3.236, 23.052], [9.786, 3.224, 18.354], [6.783, 4.53, 23.421], [9.934, 9.079, 16.415], [3.262, 6.28, 17.682], [7.058, 6.964, 18.289], [0.719, 8.226, 15.157], [8.531, 7.02, 21.659], [10.284, 0.652, 21.943], [6.782, 2.089, 23.472], [1.533, 8.486, 23.048], [6.782, 0.654, 21.945], [3.285, 7.337, 23.479], [10.282, 9.781, 23.418], [8.534, 1.771, 21.657], [0.361, 2.983, 16.011], [3.407, 5.833, 19.665], [1.535, 3.235, 23.049], [1.533, 4.491, 21.468], [5.106, 5.652, 14.142], [1.338, 5.876, 17.313], [9.386, 3.189, 14.019], [4.883, 9.217, 15.394], [6.797, 6.257, 13.971], [3.349, 7.471, 11.961], [4.028, 5.506, 15.559], [8.135, 6.376, 15.15], [8.738, 8.012, 14.994], [5.223, 9.949, 19.568], [4.797, 6.594, 12.607], [6.661, 3.256, 18.752], [6.126, 1.357, 14.562], [10.445, 0.499, 16.156], [9.681, 1.909, 17.048], [2.146, 7.362, 13.168], [3.597, 8.3, 17.527], [6.526, 7.245, 12.466], [4.653, 10.443, 13.344]]}, "run_times": ["melt and quench of 2 cells with the learned potential PET-MAD, 64 runs (163 atoms): 1,989 to 5,285 s each on 4 vCPUs (AMD EPYC, Intel Xeon).", "r²SCAN relaxation, 127 runs (163 atoms): 100 to 832 s each on 16 vCPUs (AMD EPYC, Intel Xeon).", "HSE06 single point, 4 runs (163 atoms): 403 to 799 s each on 16 vCPUs (AMD EPYC, Intel Xeon)."]}